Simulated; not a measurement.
{"formula": "Cu2Al2TeS3", "space_group": "C2", "property": "point defect", "of": {"defect": "Cu vacancy"}, "method": {"name": "HSE06 supercell at one k-point, with the atoms held where r²SCAN left them after a search in PBEsol, and corrected for its size", "program": "VASP 6.6.1, with our DFT code for the band gap and the permittivities, and pydefect 0.10.1 for the correction"}, "notes": ["Charges from +1 to −1 were calculated, in a supercell of 48 atoms whose images lie 10.2 Å apart. There, at one mean-value k-point, away from Γ, VASP relaxed six defect structures with PBEsol, and then, with r²SCAN, the best at each charge that the defect held. A relaxation stops, often at its first step in the second functional, once it is predicted to gain under 4 meV more in the first or 8 meV in the second, and that gain is counted. One that runs out of steps may have up to 50 meV left. The size correction (after Kumagai and Oba) uses a static permittivity of 8.5 to 9.1 by axis.", "A shallow level's depth isn't the hybrid's own, since the model takes its mass and permittivity from the study in r²SCAN.", "The remaining notes are on the crystal's structure and ground state.", "r²SCAN puts Cu's and Ag's filled d levels too high, so such a compound's gap is typically 0.6 to 1.1 eV too narrow, and can close."], "caution": "Some of these results are doubtful; see the notes after them.", "values": {"host_band_gap_eV": 2.38, "stable_charges": [0, -1], "transition_levels": [{"charges": "0/-1", "above_valence_band_eV": 0.11, "below_conduction_band_eV": 2.27, "kind": "shallow acceptor"}]}, "structure": {"cell": {"a": 12.073, "b": 5.477, "c": 5.485, "beta": 116.09}, "sites": [["Cu", "4c", 0.1373, 0, 0.8612], ["Al", "4c", 0.1321, 0.5441, 0.4006], ["Te", "2a", 0, 0.2658, 0], ["S", "2b", 0, 0.7727, 0.5], ["S", "4c", 0.25, 0.2785, 0.7402]], "relaxed_in": "r²SCAN", "starting_structure": "a calculated one from the Open Quantum Materials Database"}, "ground_state": {"method": "r²SCAN", "program": "our DFT code", "energy_above_hull_meV_per_atom": 46, "magnetic_order": "none"}, "notes_on_the_results": {"notes": ["VASP then ran HSE06 on two of the defect's structures and on the perfect cell, with the atoms held. Those are the states that were stable in r²SCAN or might become so, and the hybrid hasn't tested any other charge. The valence-band top is the perfect cell's highest level, moved by r²SCAN's step from its k-point to the true top, and the gap of 2.4 eV is HSE06's by our DFT code. These values leave out spin–orbit coupling, which hardly changes the ground state's gap.", "As the Fermi level rises through the gap, the defect's charge goes from 0 to −1. (0/−1) is shallow: no deeper state of its hole was found, and a hydrogen-like model with a calculated band mass of 0.64 free-electron masses binds it by roughly 0.11 eV. No positive state was found to be stable in the gap.", "Counting from the valence-band top, the study from r²SCAN's energies, in the same gap, has (0/−1) shallow, about 0.11 eV from the valence-band top by a hydrogen-like model.", "At a charge of −1, its 3 nearest S (at first 2.31 to 2.34 Å away) move about 0.05 Å outwards, and its nearest Te (at first 2.56 Å away) moves about 0.25 Å inwards.", "In HSE06 some of the charge is in a band at a charge of 0, so that state is left out.", "These further numbers aren't settled. A state at a charge of 0 isn't counted, since some of the charge is in a band. If it is counted, then by HSE06's own states, at 0 and −1, (0/−1) lies 0.13 eV above the valence-band top. The energy of so spread a hole depends on the cell. At its one k-point, the perfect crystal's highest filled level lies 0.18 eV below the valence-band top, and the hole gains up to 0.13 eV by exchange with itself."], "on_the_method": {"known_error": "This sort of defect wasn't checked systematically, but donors' levels deeper than 0.1 eV were 0.3 eV from measured ones on average, and anion vacancies' 0.5 eV."}}, "run_times": {"this_property": ["Our DFT code, r²SCAN single point (8 atoms, 60 k-points): 9 s on 4 vCPUs (AMD EPYC).", "Our DFT code, HSE06 single point with band energies (8 atoms, 60 k-points, bands at 4 k-points): 75 s on 16 vCPUs (AMD EPYC).", "Our DFT code, r²SCAN single point with band energies (8 atoms, 128 k-points, bands at 4 k-points): 7 s on 4 vCPUs (AMD EPYC).", "Our DFT code, r²SCAN DFPT Γ-point phonons, permittivity and Born charges with their ground state (8 atoms, 96 k-points, further k-points of its own for the field's response): 49 s on 16 vCPUs (AMD EPYC).", "pydefect, finite-size charge corrections, 6 runs: 2 s each on 4 vCPUs (AMD EPYC), summing to 12 s.", "Its runs, timed or not, include those on the perfect crystal, and the semilocal search for the defect's structures."]}}